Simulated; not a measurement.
{"series": "OH on the dangling bonds in a stack of SiO₂ on the polar faces of Al₀.₂₅Ga₀.₇₅N", "what_changes": "the site", "about": "These values are gathered from the members' own records, and the series may have further members that aren't given here. A pair of members is compared in the methods that have both. The methods disagree on it if two put it in opposite orders, each by more than any stated margin, and it's otherwise too close to tell if one is within that margin. Signs are counted likewise. A percentage is null where the mean size is within the margin. Agreement between methods doesn't show that they're right.", "quantities": [{"quantity": "the binding energy against the free atoms or radicals, in eV, with the Fermi level at mid-gap in Al₀.₂₅Ga₀.₇₅N", "methods_and_checks": ["Plane-wave PAW DFT, with waves that fade out about a cutoff of 510 eV and end at 561, the one k-point (¼, ¼, ¼) and 0.01 eV of Gaussian smearing. The meta-GGA r²SCAN and the screened hybrid HSE06 each relaxed all the atoms, at a fixed lattice. The learned potential PET-MAD proposed the forms. Each defect is in its lowest held charge, and a group such as OH is whole unless a note says otherwise. A layer's band edges are calculated apart, in the same functional on a k-mesh, and lined up by the potential at its inner atoms. They are the bulk material's, and lack a thin layer's confinement, though a monolayer's are those of the lone sheet. A crystal's have r²SCAN's shift from spin–orbit coupling, which nothing else has, and a glass's lie in the tails of its bands. Against 10 measured activation energies of H₂'s reaction with dangling bonds and of the H's loss, with zero-point terms, HSE06 was 0.35 eV off on average (16% of their size). That missed our marks, but beat predicting no change between like cases. The others' mean misses were: HISS 0.36 eV (17%), r²SCAN 0.39 eV (18%). At the Si and Ge of a channel, its barriers counted from H₂ in the gas were on average 0.33 eV too low (21%), and its energies to free an H atom 0.48 eV too high (18%). Some of the measured barriers count from H₂ dissolved in the oxide, which could move that first error by 0.1 eV (6%) either way. Those are all in Si, SiGe, SiC or SiO₂, and no other material's, passivant's or step's energy was checked. r²SCAN's anharmonic X–H stretches were on average 2.6% from 12 measured ones, some of them on free surfaces. That failed our check, as it did no better between like cases than predicting no change. Against 10 measured levels of dangling bonds at Si and SiC under SiO₂, HSE06 was 0.58 eV off on average (28% of the gap). That failed our check, as it did no better between like cases than predicting no change. On Si its +1/0 levels were on average 0.31 eV too low (28%), and its 0/−1 levels 0.13 eV too high (12%). On SiC those of a C adatom over a second-layer C, which may not be the measured centre, were 2.01 eV too high (62%). On the hollow site, which was tried afterwards, its +1/0 level was 0.43 eV too low (13%), and its 0/−1 level 0.92 eV too high (28%). Against 46 measured levels of main-group defects in bulk crystals, placed in the middle of such stacks' channels, HSE06 gave a value for 43, and was 0.13 eV off on average (7% of the gap). That missed our marks, but beat predicting no change between like cases. Against 24 measured levels of transition metals placed likewise, HSE06 was 0.18 eV off on average (13% of the gap). That passed our check. Against 9 measured levels in insulators, which are less surely assigned, HSE06 gave a value for 7, and was 0.54 eV off on average (8% of the insulator's calculated gap), mostly too low. That missed our marks, but beat predicting no change between like cases. Against 36 measured valence offsets at insulators, HSE06 was 0.73 eV off on average (36% of their size), mostly too low. That missed our marks, but beat predicting no change between like cases. HSE06's isotropic hyperfine couplings were a median of 22% from 9 measured ones. That missed our marks, but beat predicting no change between like cases. For SiO₂ on the polar faces of Al₀.₂₅Ga₀.₇₅N, the HSE06 barrier for holes from Al₀.₂₅Ga₀.₇₅N into amorphous SiO₂, at its (0001) face, is 2.27 eV (70%) under one laboratory's measurement."], "members": [{"member": "a dangling bond on Ga, backed by three N, at H155, 0.5 Å into the Al₀.₂₅Ga₀.₇₅N from interface 1, the metal face, (0001), of Al₀.₂₅Ga₀.₇₅N under SiO₂", "note": "At mid-gap HSE06 has the charge +1 when bare, and 0 with the passivant. The stack was built round an H atom at this site, so a larger passivant may have less room than one that was there as the insulator grew. In HSE06 the passivant isn't only a cap, as it also bonds to other atoms: in charge 0, Al141. Such a charge's energies aren't those of one bond.", "HSE06": 3.96, "HISS": 4.07, "r²SCAN": 4.4}, {"member": "a dangling bond on Ga, backed by three N, at H156, 0.6 Å into the Al₀.₂₅Ga₀.₇₅N from interface 1, the metal face, (0001), of Al₀.₂₅Ga₀.₇₅N under SiO₂", "note": "At mid-gap HSE06 has the charge +1 when bare, and 0 with the passivant. The stack was built round an H atom at this site, so a larger passivant may have less room than one that was there as the insulator grew. In HSE06 the passivant isn't only a cap, as it also bonds to other atoms: in charge +2, N122; in charge 0, Al136 and Ga137. Such a charge's energies aren't those of one bond.", "HSE06": 3.4, "HISS": 3.46, "r²SCAN": 3.83}], "agreement": {"margin": 0.05, "all methods": {"on_each_member's_sign": {"agree": 2, "disagree": 0}, "on_each_pair's_order": {"agree": 1, "disagree": 0}}, "HISS against HSE06": {"on_each_member's_sign": {"agree": 2, "disagree": 0}, "on_each_pair's_order": {"agree": 1, "disagree": 0}, "mean_difference": 0.085, "mean_absolute_difference_as_percent_of_the_mean_size": 2.3, "mean_absolute_difference_in_changes_between_members_as_percent_of_their_mean_size": 8.9}, "r²SCAN against HSE06": {"on_each_member's_sign": {"agree": 2, "disagree": 0}, "on_each_pair's_order": {"agree": 1, "disagree": 0}, "mean_difference": 0.435, "mean_absolute_difference_as_percent_of_the_mean_size": 11.8, "mean_absolute_difference_in_changes_between_members_as_percent_of_their_mean_size": 1.8}}}, {"quantity": "the energy that passivation takes up, in eV, with atoms exchanged with their elements and the Fermi level at mid-gap in Al₀.₂₅Ga₀.₇₅N", "methods_and_checks": ["Plane-wave PAW DFT, with waves that fade out about a cutoff of 510 eV and end at 561, the one k-point (¼, ¼, ¼) and 0.01 eV of Gaussian smearing. The meta-GGA r²SCAN and the screened hybrid HSE06 each relaxed all the atoms, at a fixed lattice. The learned potential PET-MAD proposed the forms. Each defect is in its lowest held charge, and a group such as OH is whole unless a note says otherwise. A layer's band edges are calculated apart, in the same functional on a k-mesh, and lined up by the potential at its inner atoms. They are the bulk material's, and lack a thin layer's confinement, though a monolayer's are those of the lone sheet. A crystal's have r²SCAN's shift from spin–orbit coupling, which nothing else has, and a glass's lie in the tails of its bands. Against 10 measured activation energies of H₂'s reaction with dangling bonds and of the H's loss, with zero-point terms, HSE06 was 0.35 eV off on average (16% of their size). That missed our marks, but beat predicting no change between like cases. The others' mean misses were: HISS 0.36 eV (17%), r²SCAN 0.39 eV (18%). At the Si and Ge of a channel, its barriers counted from H₂ in the gas were on average 0.33 eV too low (21%), and its energies to free an H atom 0.48 eV too high (18%). Some of the measured barriers count from H₂ dissolved in the oxide, which could move that first error by 0.1 eV (6%) either way. Those are all in Si, SiGe, SiC or SiO₂, and no other material's, passivant's or step's energy was checked. r²SCAN's anharmonic X–H stretches were on average 2.6% from 12 measured ones, some of them on free surfaces. That failed our check, as it did no better between like cases than predicting no change. Against 10 measured levels of dangling bonds at Si and SiC under SiO₂, HSE06 was 0.58 eV off on average (28% of the gap). That failed our check, as it did no better between like cases than predicting no change. On Si its +1/0 levels were on average 0.31 eV too low (28%), and its 0/−1 levels 0.13 eV too high (12%). On SiC those of a C adatom over a second-layer C, which may not be the measured centre, were 2.01 eV too high (62%). On the hollow site, which was tried afterwards, its +1/0 level was 0.43 eV too low (13%), and its 0/−1 level 0.92 eV too high (28%). Against 46 measured levels of main-group defects in bulk crystals, placed in the middle of such stacks' channels, HSE06 gave a value for 43, and was 0.13 eV off on average (7% of the gap). That missed our marks, but beat predicting no change between like cases. Against 24 measured levels of transition metals placed likewise, HSE06 was 0.18 eV off on average (13% of the gap). That passed our check. Against 9 measured levels in insulators, which are less surely assigned, HSE06 gave a value for 7, and was 0.54 eV off on average (8% of the insulator's calculated gap), mostly too low. That missed our marks, but beat predicting no change between like cases. Against 36 measured valence offsets at insulators, HSE06 was 0.73 eV off on average (36% of their size), mostly too low. That missed our marks, but beat predicting no change between like cases. HSE06's isotropic hyperfine couplings were a median of 22% from 9 measured ones. That missed our marks, but beat predicting no change between like cases. For SiO₂ on the polar faces of Al₀.₂₅Ga₀.₇₅N, the HSE06 barrier for holes from Al₀.₂₅Ga₀.₇₅N into amorphous SiO₂, at its (0001) face, is 2.27 eV (70%) under one laboratory's measurement."], "members": [{"member": "a dangling bond on Ga, backed by three N, at H155, 0.5 Å into the Al₀.₂₅Ga₀.₇₅N from interface 1, the metal face, (0001), of Al₀.₂₅Ga₀.₇₅N under SiO₂", "note": "At mid-gap HSE06 has the charge +1 when bare, and 0 with the passivant. The stack was built round an H atom at this site, so a larger passivant may have less room than one that was there as the insulator grew. In HSE06 the passivant isn't only a cap, as it also bonds to other atoms: in charge 0, Al141. Such a charge's energies aren't those of one bond.", "HSE06": -3.57, "HISS": -3.84, "r²SCAN": -3.95}, {"member": "a dangling bond on Ga, backed by three N, at H156, 0.6 Å into the Al₀.₂₅Ga₀.₇₅N from interface 1, the metal face, (0001), of Al₀.₂₅Ga₀.₇₅N under SiO₂", "note": "At mid-gap HSE06 has the charge +1 when bare, and 0 with the passivant. The stack was built round an H atom at this site, so a larger passivant may have less room than one that was there as the insulator grew. In HSE06 the passivant isn't only a cap, as it also bonds to other atoms: in charge +2, N122; in charge 0, Al136 and Ga137. Such a charge's energies aren't those of one bond.", "HSE06": -3.01, "HISS": -3.23, "r²SCAN": -3.38}], "agreement": {"margin": 0.05, "all methods": {"on_each_member's_sign": {"agree": 2, "disagree": 0}, "on_each_pair's_order": {"agree": 1, "disagree": 0}}, "HISS against HSE06": {"on_each_member's_sign": {"agree": 2, "disagree": 0}, "on_each_pair's_order": {"agree": 1, "disagree": 0}, "mean_difference": -0.245, "mean_absolute_difference_as_percent_of_the_mean_size": 7.4, "mean_absolute_difference_in_changes_between_members_as_percent_of_their_mean_size": 8.9}, "r²SCAN against HSE06": {"on_each_member's_sign": {"agree": 2, "disagree": 0}, "on_each_pair's_order": {"agree": 1, "disagree": 0}, "mean_difference": -0.375, "mean_absolute_difference_as_percent_of_the_mean_size": 11.4, "mean_absolute_difference_in_changes_between_members_as_percent_of_their_mean_size": 1.8}}}]}